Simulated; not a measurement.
{"property": "how strain changes a hop's barrier", "host": "zinc-blende InP", "formula": "InP", "defect": "N on a site of P paired with a vacancy of P", "symbol": "N_P–v_P", "method": "Plane-wave PAW DFT, in a supercell of 256 sites with one k-point away from Γ, Gaussian smearing of 0.01 eV and no symmetry, at 0 K and without vibrations, dispersion or spin–orbit coupling. The starts are the lowest form and the highest saddle of the lowest path for long-range travel that a search with elastic bands had found in r²SCAN, without strain and with an older build. That path keeps the vacancy within 5.8 Å of the guest. r²SCAN relaxed the atoms to 0.005 eV/Å without strain, and to 0.01 at each strain of the series. The saddle, to twice those forces, came from a minimum-mode search that tested its curvature and order once but not its ends, and was mostly followed by relaxations across that mode and our own Newton steps along it. HSE06, PBEsol and DD-r²SCAN each moved the atoms again, without strain. Each method has its own lattice and elastic constants, and its cutoff's middle is 570 eV in r²SCAN, 510 eV in HSE06, 510 eV in PBEsol and 570 eV in DD-r²SCAN. DD-r²SCAN is a dielectric-dependent global hybrid on r²SCAN, whose 10.3% of exact exchange is the inverse of r²SCAN's optical permittivity. Each relaxed cell was searched for lower electronic states. A strained one starts from the unstrained structure and magnetic order, so another form may come lower under strain. Dipoles come from the stress less the perfect supercell's, averaged over the defect's own symmetry. Charged formation energies have Kumagai and Oba's correction, with r²SCAN's static permittivity and its slope in the strain. Their dipoles take the band edge's own slope, in place of the program's estimated offset. A barrier is a plain difference of energies.", "known_error": "This kind missed its check against measurements. The main methods missed five measured migration volumes, all small, by 93% of their mean size on average. Only one was in a host with a gap, germanium, where r²SCAN has the right sign but over twice the size. No saddle's anisotropy was checked. A migration volume can depend on the supercell's size, mostly in oxides and Ge. In r²SCAN a larger supercell changed 13 of 77 migration volumes by over 10% and 0.5 Å³, with a median of 19% among those. Ten of them were among the 32 in oxides, and two among the five in Ge.", "definitions": "Strain and stress are positive in tension. The conventional cell's a lies along x and its b in the plane of x and y, and tensors are listed as xx, yy, zz, yz, xz and xy. The elastic dipole is minus the formation energy's slope in the strain, with the atoms' chemical potentials fixed. The relaxation volume is that energy's slope in the pressure, where 1 Å³ is 6.24 meV/GPa. It's the crystal's change of volume at a fixed number of sites. An atom's listed neighbours are only its nearest, and may leave out bonds that are over about a tenth longer. So these volumes and the series leave out the new site that a vacancy's atom may take elsewhere, which its formation volume and enthalpy would include. A charged defect's values depend on where its electrons go, and have the Fermi level tied to the valence band's top unless they name the conduction band. Where a strain splits either edge, dipoles and slopes take its mean. The barrier is the saddle's energy over the lowest form's, which needn't lie beside it, and leaves out the defect's formation. The migration dipole is the saddle's less the mean over the lowest form's orientations, and a positive migration volume means that pressure raises the barrier. Under biaxial strain the crystal is a film on the named plane with a free face, and under uniaxial stress a bar along the named direction with free sides, both by linear elasticity. Slopes are for the printed orientation under each equivalent plane or direction. The series takes at each sign the one that lowers the energy most, as if the defect could turn, and does so for the form and the saddle separately, so it gives the easiest copy of this hop, which needn't be enough for long-range travel. The barrier's slopes hold only while a strain splits the lowest form's orientations by less than kT.", "notes": ["Another saddle on the path lay within 0.15 eV of this one, and could become the highest under strain.", "Another path's top lay within 0.15 eV of this saddle, and could come lower under strain.", "This charge needn't be the stable one at a given Fermi level.", "PBEsol has no value for the saddle, since an atom moved 1.22 Å from r²SCAN's structure.", "The series has no value for the saddle at a biaxial strain of -2%, a biaxial strain of -1% and a biaxial strain of +2%, since its run didn't finish."], "host_crystal": {"space_group": "F-43m", "a_b_c_Å": {"r²SCAN": [5.907, 5.907, 5.907], "HSE06": [5.902, 5.902, 5.902], "PBEsol": [5.878, 5.878, 5.878], "DD-r²SCAN": [5.892, 5.892, 5.892]}, "volume_per_atom_Å3": {"r²SCAN": 25.76, "HSE06": 25.7, "PBEsol": 25.39, "DD-r²SCAN": 25.57}, "bulk_modulus_GPa": {"r²SCAN": 68, "HSE06": 69, "PBEsol": 67, "DD-r²SCAN": 71}, "elastic_constants_in_r²SCAN_GPa": {"C11": 98, "C12": 53, "C44": 46}, "band_gap_eV": {"r²SCAN": 1.03, "HSE06": 1.36, "PBEsol": 0.57, "DD-r²SCAN": 1.53}, "gap_under_pressure_meV_per_GPa": {"r²SCAN": 85.4, "HSE06": 88.6, "PBEsol": 80.3, "DD-r²SCAN": 87.6}}, "lowest_form": {"charge": -1, "net_spin_μB": 0, "structure_in_r²SCAN": {"point_group_within_0.04_Å": "1", "in_words": "One N has 4 In at 2.21 to 2.28 Å, and lies on a site of P, which in the perfect crystal has 4 neighbours at a mean 2.56 Å. A site of P, which in the perfect crystal has 4 neighbours at a mean 2.56 Å, is empty, with 3 In at 2.15 to 2.20 Å and 1 In at 2.43 Å from its middle. The host's other largest moves are In by 0.62 Å, In by 0.60 Å, In by 0.57 Å and In by 0.53 Å.", "nearest_atoms_Å": ["N -1.47 -1.53 -0.03", "In 0.41 3.05 -1.05", "In 2.49 -0.05 -1.07", "In 2.59 3.08 1.12", "In -2.75 -2.75 1.30", "In -0.21 -2.83 -1.33", "In -2.70 -0.13 -1.27", "In 0.13 -0.25 0.98"]}, "Bader_charges_and_volumes_in_r²SCAN": "N -1.46 e and 17.5 Å³; the perfect host's In +0.97 e and 21.6 Å³; the perfect host's P -0.97 e and 30.0 Å³", "elastic_dipole_eV": {"r²SCAN": [-24.5, -13.3, -23.7, 0.6, 0.1, 1.7], "HSE06": [-24.9, -13.2, -24.1, 0.7, 0.1, 1.7], "PBEsol": [-24.2, -14.3, -23.5, 0.6, 0.1, 1.9], "DD-r²SCAN": [-25.6, -13.6, -24.7, 0.7, 0.1, 1.7]}, "relaxation_volume_Å3": {"r²SCAN": -48.2, "HSE06": -48.0, "PBEsol": -49.6, "DD-r²SCAN": -48.0}, "relaxation_volume_with_the_Fermi_level_at_the_conduction_band_Å3": {"r²SCAN": -61.8, "HSE06": -62.1, "PBEsol": -62.5, "DD-r²SCAN": -62.0}}, "saddle": {"charge": -1, "net_spin_μB": 0, "structure_in_r²SCAN": {"point_group_within_0.04_Å": "1", "in_words": "One N lies between the sites, with 3 In at 2.10 to 2.26 Å. A site of P, which in the perfect crystal has 4 neighbours at a mean 2.56 Å, is empty, with 3 In at 2.08 to 2.27 Å and 1 In at 3.21 Å from its middle. A site of P, which in the perfect crystal has 4 neighbours at a mean 2.56 Å, is empty, with 1 In at 1.86 Å, 1 In at 2.25 Å and 2 In at 2.51 to 2.52 Å from its middle. The host's other largest moves are In by 0.83 Å, In by 0.68 Å, In by 0.54 Å and In by 0.47 Å.", "nearest_atoms_Å": ["N -0.14 0.44 -0.42", "In 0.56 0.44 1.56", "In -0.33 -3.08 -0.92", "In -2.56 -3.11 1.35", "In -0.09 2.46 -1.27", "In 2.78 2.48 1.65", "In -2.25 -0.04 -1.08", "In 2.80 -0.31 -1.30"]}, "Bader_charges_and_volumes_in_r²SCAN": "N -1.39 e and 17.9 Å³", "elastic_dipole_eV": {"r²SCAN": [-22.8, -14.4, -12.8, 2.6, 6.7, -1.2], "HSE06": [-24.1, -14.0, -12.5, 3.2, 7.3, -0.8], "DD-r²SCAN": [-24.2, -14.6, -13.1, 3.0, 7.2, -1.1]}, "relaxation_volume_Å3": {"r²SCAN": -39.1, "HSE06": -39.0, "DD-r²SCAN": -38.9}, "relaxation_volume_with_the_Fermi_level_at_the_conduction_band_Å3": {"r²SCAN": -52.7, "HSE06": -53.2, "DD-r²SCAN": -53.0}}, "hop": {"largest_moves_between_its_ends": "N by (1.5, 0.3, -0.1) Å and In by (1.0, 0.7, 0.1) Å", "barrier_eV": {"r²SCAN": 2.0, "HSE06": 2.04, "DD-r²SCAN": 2.07}, "migration_dipole_eV": {"r²SCAN": [-2.3, 6.1, 7.8, 2.6, 6.7, -1.2], "HSE06": [-3.4, 6.7, 8.2, 3.2, 7.3, -0.8], "DD-r²SCAN": [-2.9, 6.7, 8.2, 3.0, 7.2, -1.1]}, "migration_volume_Å3": {"r²SCAN": 9.1, "HSE06": 8.9, "DD-r²SCAN": 9.0}, "slopes_of_the_barrier": {"meV_per_%_of_biaxial_strain": {"(0 0 1)": {"r²SCAN": 46, "HSE06": 55, "DD-r²SCAN": 52}, "(0 1 0)": {"r²SCAN": 12, "HSE06": 24, "DD-r²SCAN": 19}, "(1 0 0)": {"r²SCAN": -164, "HSE06": -186, "DD-r²SCAN": -180}}, "meV_per_%_of_strain_under_uniaxial_stress": {"[1 1 0]": {"r²SCAN": 35, "HSE06": 35, "DD-r²SCAN": 37}, "[1 -1 0]": {"r²SCAN": 11, "HSE06": 19, "DD-r²SCAN": 14}, "[1 0 -1]": {"r²SCAN": 73, "HSE06": 85, "DD-r²SCAN": 82}, "[0 1 1]": {"r²SCAN": -108, "HSE06": -125, "DD-r²SCAN": -119}, "[0 1 -1]": {"r²SCAN": -55, "HSE06": -59, "DD-r²SCAN": -59}, "[1 0 1]": {"r²SCAN": -61, "HSE06": -61, "DD-r²SCAN": -63}}}, "classical_rates_with_an_assumed_prefactor_of_1e13_per_s": {"at_400_°C": {"log10_of_hops_per_s": {"r²SCAN": -1.9, "HSE06": -2.2, "DD-r²SCAN": -2.5}, "factor_at_1_GPa_of_pressure": {"r²SCAN": 0.38, "HSE06": 0.38, "DD-r²SCAN": 0.38}, "range_of_the_methods_in_decades": 0.6}}}, "agreement_of_the_methods": "Each of the defect's volumes and slopes has 3 to 4 methods. Of the 14 that aren't close to zero, they agree on every sign, and their range is a median 6% of the largest size.", "series_in_r²SCAN": {"hydrostatic_pressure": {"volume_change_%": [-1.5, 0.0, 1.5], "pressure_GPa": [1.06, 0.0, -0.99], "lowest_form": {"mean_distance_from_N_to_its_4_nearest_In_Å": [2.228, 2.239, 2.249], "mean_distance_from_an_empty_site_of_P_to_its_neighbours_Å": [2.212, 2.239, 2.266]}, "saddle": {"mean_distance_from_N_to_its_3_nearest_In_Å": [2.167, 2.182, 2.202], "mean_distance_from_an_empty_site_of_P_to_its_neighbours_Å": [2.327, 2.356, 2.383]}, "barrier_eV": [2.054, 1.997, 1.937]}, "biaxial_strain_on_(0 0 1)_unless_another_is_named": {"strain_%": [-2.0, -1.0, 0.0, 1.0, 2.0], "stress_GPa": [-1.98, -0.96, 0.0, 0.9, 1.75], "volume_change_per_unit_strain": 0.91, "lowest_form": {"plane": ["(0 1 0)", "(0 1 0)", null, "(1 0 0)", "(1 0 0)"], "mean_distance_from_N_to_its_4_nearest_In_Å": [2.226, 2.233, 2.239, 2.245, 2.25], "mean_distance_from_an_empty_site_of_P_to_its_neighbours_Å": [2.224, 2.231, 2.239, 2.259, 2.28]}, "saddle": {"plane": [null, null, null, "(1 0 0)", null], "mean_distance_from_N_to_its_3_nearest_In_Å": [null, null, 2.182, 2.169, null], "mean_distance_from_an_empty_site_of_P_to_its_neighbours_Å": [null, null, 2.356, 2.399, null]}, "barrier_eV": [null, null, 1.997, 1.915, null]}, "uniaxial_stress_along_[1 1 0]_unless_another_is_named": {"strain_%": [-1.0, 0.0, 1.0], "stress_GPa": [-0.94, 0.0, 0.91], "volume_change_per_unit_strain": 0.45, "lowest_form": {"direction": ["[1 0 -1]", null, "[1 1 0]"], "mean_distance_from_N_to_its_4_nearest_In_Å": [2.236, 2.239, 2.241], "mean_distance_from_an_empty_site_of_P_to_its_neighbours_Å": [2.234, 2.239, 2.249]}, "saddle": {"direction": ["[1 0 -1]", null, "[0 1 1]"], "mean_distance_from_N_to_its_3_nearest_In_Å": [2.169, 2.182, 2.172], "mean_distance_from_an_empty_site_of_P_to_its_neighbours_Å": [2.361, 2.356, 2.385]}, "barrier_eV": [2.003, 1.997, 1.935]}}, "run_times": ["r²SCAN relaxation and search for lower states of the perfect supercell, in the DFT code (256 atoms): 238 s on 32 vCPUs (AMD EPYC).", "r²SCAN relaxation and search for lower states, in the DFT code (255 atoms): 1,157 s on 32 vCPUs (Intel Xeon).", "r²SCAN relaxations and searches for lower states under strain of the perfect supercell, in the DFT code, 7 runs (256 atoms): 348 to 839 s each on 32 vCPUs (AMD EPYC).", "r²SCAN relaxations and searches for lower states under strain, in the DFT code (255 atoms): 3,390 s on 32 vCPUs (AMD EPYC 9755).", "r²SCAN saddle search and search for lower states, in the DFT code (255 atoms): 2,689 s on 32 vCPUs (Intel Xeon).", "r²SCAN saddle searches and searches for lower states under strain, in the DFT code (255 atoms): 9,247 s on 32 vCPUs (AMD EPYC 9755).", "HSE06 relaxation and search for lower states of the perfect supercell, in the DFT code (256 atoms): 87 s on one H200.", "HSE06 relaxation and search for lower states, in the DFT code (255 atoms): 107 s on one H100.", "HSE06 saddle search and search for lower states, in the DFT code (255 atoms): 360 s on one H100.", "PBEsol relaxation and search for lower states of the perfect supercell, in the DFT code (256 atoms): 143 s on 32 vCPUs (AMD EPYC).", "PBEsol relaxation and search for lower states, in the DFT code (255 atoms): 298 s on 32 vCPUs (AMD EPYC 9755).", "PBEsol saddle search and search for lower states, in the DFT code (255 atoms): 3,772 s on 32 vCPUs (AMD EPYC 9755).", "DD-r²SCAN relaxation and search for lower states of the perfect supercell, in the DFT code (256 atoms): 119 s on one H200.", "DD-r²SCAN relaxation and search for lower states, in the DFT code (255 atoms): 149 s on one H100.", "DD-r²SCAN saddle search and search for lower states, in the DFT code (255 atoms): 217 s on one H100."]}